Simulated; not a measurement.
{"formula": "VSe", "space_group": "P6_3/mmc", "property": "phonon spectrum", "method": {"name": "harmonic phonons by finite displacements in r²SCAN", "program": "The DFT code for the forces and phonopy 4.13 for the interpolation, with our own scripts for the force constants and sums", "known_error": "In our tests of r²SCAN on magnetic insulators, mostly with a U, the highest optical frequency at Γ, without any longitudinal shift, was typically 1% from the measured one and at worst 35% (17 crystals), and the entropy, which lacks the spins' part, up to 22% too low (4)."}, "notes": ["The force constants are from frozen waves at 12 distinct wavevectors, on a superlattice that is at least 12 Å across.", "In its magnetic state the force constants repeat in a cell 2 times the primitive one, in which modes are counted.", "The LO–TO splitting is from Born charges and ε∞ found by perturbation theory with PBEsol+U, on the crystal as relaxed in PBEsol+U, with a U of 2.4 eV on V, so the longitudinal modes and the highest frequency are less sure than the rest.", "The modes are counted in a larger cell than the crystal's primitive one, and each wave holds several of the crystal's own. So Γ, the zone's boundary and a wave that doubles the cell are here the larger cell's, and no frequency counts as the crystal's value at one of those.", "The sums over the modes are given whether or not the crystal survives to each temperature, and leave out anharmonicity, thermal expansion and the spins' part.", "An instability between the calculated wavevectors could be missed, as could a weak one to a uniform strain.", "The Debye temperature is that of a Debye spectrum with the same mean frequency, and can lie far from the usual one, which rests on the sound waves.", "The dispersion's lines are in the reciprocal axes of the conventional cell, and run from Γ up to the wave that doubles the cell in which modes are counted, so each point also has the modes that are folded onto it. A point with * is interpolated, which is least sure for the lowest branches, and can make a real mode imaginary. At ζ = 0 the longitudinal modes have their shift for that direction. The moments make some equivalent directions unlike. Each line is only one of those, and its indices don't say which.", "Wavevectors q are in the reciprocal axes of the conventional cell.", "The remaining notes are on the crystal's structure and ground state.", "A non-collinear magnetic order, of which none was calculated, may be lower.", "r²SCAN can choose the wrong magnetic order, or give one to a crystal that really has none."], "caution": "The crystal's structure or ground state is in some doubt; see the notes after the results.", "structure": {"cell": {"a": 3.75, "c": 6.049}, "sites": [["V", "2a", 0, 0, 0], ["Se", "2c", "1/3", "2/3", 0.25]], "relaxed_in": "r²SCAN", "starting_structure": "a measured one from the Crystallography Open Database"}, "values": {"has_imaginary_modes": false, "highest_frequency_cm-1": 275, "dispersion_in_the_larger_cell_cm-1": {"(ζ, 0, 0)": {"ζ = 0": [0, 0, 0, 97, 103, 124, 160, 161, 171, 174, 178, 189, 191, 194, 197, 204, 218, 218, 220, 231, 237, 252, 260, 271], "ζ = 1/8*": [33, 47, 59, 106, 110, 118, 148, 163, 169, 170, 176, 181, 189, 194, 204, 207, 218, 222, 226, 232, 234, 247, 255, 267], "ζ = 1/4*": [63, 87, 110, 113, 122, 125, 129, 145, 150, 165, 178, 182, 190, 199, 202, 210, 223, 226, 232, 232, 233, 238, 247, 255], "ζ = 3/8*": [86, 93, 97, 106, 120, 133, 145, 151, 162, 166, 175, 182, 189, 192, 205, 209, 220, 226, 231, 233, 237, 240, 241, 242], "ζ = 1/2": [82, 82, 96, 96, 126, 126, 162, 162, 164, 164, 181, 181, 195, 195, 208, 208, 213, 213, 228, 228, 239, 239, 244, 244]}, "(ζ, ζ, 0)": {"ζ = 0": [0, 0, 0, 97, 103, 124, 160, 161, 171, 174, 178, 189, 191, 194, 197, 204, 218, 218, 220, 231, 237, 252, 256, 274], "ζ = 1/6*": [78, 78, 99, 99, 130, 130, 139, 139, 139, 139, 182, 182, 196, 196, 204, 204, 227, 227, 232, 232, 240, 240, 256, 256], "ζ = 1/4*": [63, 87, 110, 113, 122, 125, 129, 145, 150, 165, 178, 182, 190, 199, 202, 210, 223, 226, 232, 232, 233, 238, 247, 255], "ζ = 1/3*": [80, 100, 104, 121, 122, 130, 130, 141, 149, 162, 176, 183, 197, 200, 203, 215, 222, 223, 225, 231, 233, 236, 243, 249], "ζ = 1/2": [82, 82, 96, 96, 126, 126, 162, 162, 164, 164, 181, 181, 195, 195, 208, 208, 213, 213, 228, 228, 239, 239, 244, 244]}, "(0, 0, ζ)": {"ζ = 0": [0, 0, 0, 97, 103, 124, 160, 161, 171, 174, 178, 189, 191, 194, 197, 218, 218, 220, 231, 235, 237, 252, 255, 263], "ζ = 1/8*": [26, 26, 34, 100, 106, 124, 158, 159, 161, 162, 174, 183, 201, 202, 203, 217, 222, 222, 232, 234, 237, 251, 254, 262], "ζ = 1/4*": [51, 51, 66, 105, 113, 123, 142, 142, 153, 157, 168, 169, 209, 216, 217, 218, 226, 228, 232, 233, 237, 247, 251, 258], "ζ = 3/8*": [75, 76, 96, 112, 118, 119, 123, 126, 144, 149, 156, 161, 219, 221, 226, 228, 231, 232, 232, 234, 237, 241, 247, 252], "ζ = 1/2": [98, 98, 99, 99, 118, 118, 124, 124, 135, 135, 157, 157, 225, 225, 227, 227, 234, 234, 236, 236, 239, 239, 243, 243]}}, "density_of_states": {"bin_width_cm-1": 20, "percent_of_modes": [0, 0, 1, 3, 7, 10, 8, 9, 10, 6, 14, 24, 8, 1]}, "mean_frequency_cm-1": 178, "mean_frequency_by_element_cm-1": {"V": 190, "Se": 165}, "debye_temperature_of_the_mean_frequency_K": 341, "widest_gap_cm-1": 0, "zero_point_energy_meV_per_atom": 33.0, "vibrational_free_energy_meV_per_atom": {"50 K": 33, "100 K": 30, "200 K": 13, "298 K": -14, "600 K": -141, "1000 K": -368}, "vibrational_entropy_J_per_K_mol_atoms": {"50 K": 2.2, "100 K": 9.2, "200 K": 22.1, "298 K": 31.1, "600 K": 48.0, "1000 K": 60.6}, "isochoric_heat_capacity_J_per_K_mol_atoms": {"50 K": 5.5, "100 K": 14.9, "200 K": 21.6, "298 K": 23.4, "600 K": 24.5, "1000 K": 24.8}, "isochoric_specific_heat_at_298_K_J_per_g_K": 0.36, "mean_on_site_force_constant_N_per_m": {"V": 117, "Se": 141}, "rms_displacement_along_one_axis_at_298_K_Å": {"V": 0.082, "Se": 0.076}, "rms_displacement_along_one_axis_at_0_K_Å": {"V": 0.045, "Se": 0.039}, "rms_displacement_by_axis_at_298_K_Å": {"V": {"c": 0.082, "perpendicular to c": 0.082}, "Se": {"c": 0.079, "perpendicular to c": 0.074}}}, "ground_state": {"method": "r²SCAN", "program": "dft", "energy_above_hull_meV_per_atom": 0, "magnetic_order": "antiferromagnetic"}, "notes_on_the_results": {"notes": ["At Γ the optical modes are at 97, 103, 124, 160, 161, 171, 174, 178, 189, 191, 194, 197, 204, 218, 218, 220, 231, 237, 252, 255 and 263 cm⁻¹. That is without the field of a longitudinal wave, with which the highest is 275 cm⁻¹.", "On the zone's boundary, where a wave doubles the cell, the lowest mode at each point is 64 cm⁻¹ at q = (1/4, 0, 0), 82 cm⁻¹ at q = (1/2, 0, 0), 84 cm⁻¹ at q = (1/4, 0, 1/2), 92 cm⁻¹ at q = (1/4, 1/4, 1/2), 98 cm⁻¹ at q = (0, 0, 1/2), 107 cm⁻¹ at q = (1/4, 1/4, 0) and 114 cm⁻¹ at q = (1/2, 0, 1/2). The softest has 59% of its kinetic energy on Se and 41% on V, and moves the atoms mostly perpendicular to c.", "The spectrum has no gap wider than 6 cm⁻¹.", "The forces are those of its calculated antiferromagnetic order at 0 K.", "The remaining notes are on the crystal's structure and ground state.", "Its volume ends 11% larger than in the measured structure from which it began, which is beyond the usual error.", "In its magnetic order, a distortion strains the crystal by up to 0.9% and shifts atoms by up to 0.08 Å, which is averaged out in the structure that is given.", "Without a U, the gap in r²SCAN of a compound with moments on an open d shell can be several times too narrow."]}, "run_times": {"this_property": ["r²SCAN single point, 48 runs (spin-polarised): from 18 s (16 atoms, 128 k-points) to 2.1 min (32 atoms, 64 k-points) on 16 vCPUs (AMD EPYC), summing to 53 min.", "PBEsol+U single point, 2 runs (16 atoms, spin-polarised): 8 s (36 k-points) and 27 s (150 k-points) on 4 vCPUs (AMD EPYC).", "PBEsol+U relaxation (16 atoms, 36 k-points, spin-polarised, 6 steps): 24 s on 4 vCPUs (AMD EPYC).", "PBEsol+U single point with band energies, 4 runs (16 atoms, 150 k-points, spin-polarised): from 11 s (bands at 15 k-points) to 23 s (bands at 74 k-points) on 16 vCPUs (AMD EPYC), summing to 68 s.", "PBEsol+U DFPT permittivity and Born charges with their ground state (16 atoms, 54 k-points, 360-point k-mesh for the field's response in a reduced basis, spin-polarised): 8.3 min on 32 vCPUs (Intel Xeon).", "phonopy, phonon spectrum and thermal properties from given force constants (8 atoms): 3 s on 4 vCPUs (AMD EPYC).", "phonopy, phonon density of states from given force constants (8 atoms): 2 s on 4 vCPUs (AMD EPYC).", "phonopy, phonon dispersion from given force constants (8 atoms): 2 s on 4 vCPUs (AMD EPYC).", "Together these used 19 vCPU-hours."]}}